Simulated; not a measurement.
{"formula": "LiGe2N3", "space_group": "Cmc2_1", "property": "Seebeck coefficient against doping and temperature", "of": {"carriers": "holes"}, "method": {"name": "Boltzmann equation at a constant relaxation time, on r²SCAN's bands with spin–orbit coupling", "program": "The DFT code and BoltzTraP2 26.3.1", "known_error": "In our only tests with gaps over 1 eV in r²SCAN, on three oxides and TiCoSb, whose gaps reach 2.2 eV, it fell short of all 14 measured coefficients, typically by a third."}, "notes": ["BoltzTraP2 interpolated the bands from 263 k-points that symmetry leaves distinct, and misses further points near the edges by about 2 meV.", "Each mass is that of one parabolic band with as many holes and the same conductivity or Seebeck coefficient.", "The values without an axis are for grains of all orientations side by side.", "While one sign of carrier conducts, the coefficient depends on how the relaxation time changes with energy, and not on its length. The second set of values has scattering in proportion to the density of states, which in doped crystals missed measurements by more, nearly always falling short, and sometimes had the wrong sign.", "Doping only moves the Fermi level in the static crystal's bands, which is crude at 10²¹ per cm³. Phonon drag and polarons are left out, and whether the crystal can be so doped or so heated isn't calculated.", "The remaining notes are on the crystal's structure and ground state.", "The gap in r²SCAN is typically 20 to 30% too narrow, by our tests."], "caution": "Some of these results are doubtful; see the notes after them.", "structure": {"cell": {"a": 9.542, "b": 5.514, "c": 5.046}, "sites": [["Li", "4a", 0, 0.158, 0], ["Ge", "8b", 0.1635, 0.3332, 0.4952], ["N", "4a", 0, 0.2016, 0.5971], ["N", "8b", 0.1874, 0.3518, 0.1269]], "relaxed_in": "r²SCAN", "starting_structure": "a calculated one from the Materials Project"}, "values": {"net_doping_per_cm3": [1e+18, 1e+19, 1e+20, 1e+21], "seebeck_coefficient_microvolt_per_K": {"300 K": [724, 527, 340, 188], "600 K": [841, 643, 445, 252], "900 K": [875, 676, 478, 280]}, "seebeck_coefficient_with_scattering_by_density_of_states_microvolt_per_K": {"300 K": [563, 366, 177, 40], "600 K": [728, 530, 334, 158], "900 K": [813, 614, 417, 230]}, "seebeck_coefficient_by_axis_microvolt_per_K": {"a": {"300 K": [791, 593, 399, 217], "600 K": [878, 679, 481, 285], "900 K": [910, 712, 513, 315]}, "b": {"300 K": [747, 549, 357, 186], "600 K": [834, 635, 437, 241], "900 K": [863, 665, 466, 268]}, "c": {"300 K": [702, 506, 321, 181], "600 K": [832, 634, 436, 245], "900 K": [865, 667, 469, 271]}}, "conductivity_over_relaxation_time_1e18_per_ohm_m_s": {"300 K": [0.012, 0.12, 1.2, 9.5], "600 K": [0.0072, 0.071, 0.71, 6.7], "900 K": [0.0055, 0.055, 0.55, 5.3]}, "conductivity_over_relaxation_time_by_axis_1e18_per_ohm_m_s": {"a": {"300 K": [0.0047, 0.047, 0.47, 4.7], "600 K": [0.004, 0.04, 0.4, 3.9], "900 K": [0.0036, 0.036, 0.36, 3.6]}, "b": {"300 K": [0.0081, 0.081, 0.8, 7.1], "600 K": [0.005, 0.05, 0.49, 4.6], "900 K": [0.0036, 0.036, 0.36, 3.5]}, "c": {"300 K": [0.024, 0.23, 2.2, 17], "600 K": [0.012, 0.12, 1.2, 11], "900 K": [0.0092, 0.092, 0.91, 8.7]}}, "fermi_level_below_the_valence_band_top_eV": {"300 K": [-0.14, -0.08, -0.02, 0.05], "600 K": [-0.37, -0.25, -0.13, -0.01], "900 K": [-0.62, -0.44, -0.26, -0.08]}, "conductivity_mass_in_electron_masses": {"300 K": [2.3, 2.3, 2.4, 3.0], "600 K": [3.9, 3.9, 4.0, 4.2], "900 K": [5.1, 5.1, 5.2, 5.4]}, "seebeck_mass_in_electron_masses": {"300 K": [5.9, 6.0, 6.5, 8.6], "600 K": [7.4, 7.4, 7.4, 7.4], "900 K": [6.4, 6.4, 6.4, 6.2]}, "highest_power_factor_over_relaxation_time_1e10_W_per_m_K2_s": {"300 K": 33, "600 K": 42, "900 K": 41}, "doping_at_that_power_factor_per_cm3": {"300 K": 1e+21, "600 K": 1e+21, "900 K": 1e+21}, "seebeck_coefficient_at_that_power_factor_microvolt_per_K": {"300 K": 188, "600 K": 252, "900 K": 280}, "gap_of_these_bands_eV": 3.48}, "ground_state": {"method": "r²SCAN", "program": "dft", "energy_above_hull_meV_per_atom": 0, "magnetic_order": "none"}, "notes_on_the_results": {"notes": ["The bands have a gap of 3.48 eV, against a gap of 3.48 eV without spin–orbit coupling.", "Within 0.3 eV of their top, the valence bands have maxima at Γ (one valley), at Γ (one valley, 0.06 eV lower), at a point near k = (0.32, 0.01, 0.47) (one valley, 0.07 eV lower), at a point near k = (0.31, 0.05, 0.5) (2 valleys, 0.07 eV lower) and further off at other points. Here k is in the reciprocal axes of the conventional cell. Valleys with a barrier of under 15 meV between them count as one.", "The highest power factor is sought among the dopings of 10¹⁷ to 10²¹ per cm³ that give the coefficient the carriers' own sign, and leave the Fermi level within 0.5 eV of the gap. At 300, 600 and 900 K it is still rising at one of those limits."]}, "run_times": {"this_property": ["r²SCAN+SOC single point with band energies, 3 runs (12 atoms, 72 k-points): from 12 s (bands at 86 k-points) to 20 s (bands at 147 k-points) on 16 vCPUs (AMD EPYC), summing to 49 s.", "BoltzTraP2, band interpolation and Boltzmann transport (12 atoms, 14 bands, 263 irreducible k-points): 7 s on 4 vCPUs (Intel Xeon).", "BoltzTraP2, band interpolation and search for valleys (12 atoms, 14 bands, 263 irreducible k-points): 3 s on 4 vCPUs (Intel Xeon).", "Together these used 14 vCPU-minutes."]}}